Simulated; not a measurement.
{"step": "MoOI* → MoO* + I*", "face": "Mo₅Si₃(110)", "about": "Part of a network of reactions for the thermal atomic layer deposition of Mo5Si3 on itself. The slab was cut from the crystal at rev-vdW-DF2's lattice (a = 9.661, c = 4.905 Å), and is 6.8 Å thick, with its lowest 39% of atoms held and Si outermost. In rev-vdW-DF2 it had the lowest surface energy of 18 endings of 3 low-index faces that aren't polar, each in its smallest cell, at chemical potentials midway between those of the film's equilibria with its two neighbouring solids. In rev-vdW-DF2's tests of this slab with Cl, CO and an adatom, a finer k-mesh than the energies' moved an energy of adsorption by up to 0.01 eV (0.7%), a wider cell (where the site was the same) by 0.010 eV (0.5%), and more held layers by 0.11 eV (5.8%), where the percentages are of those energies' mean size.", "method": "Plane-wave PAW DFT in our DFT code. rev-vdW-DF2 made the structures and vibrations, from starts that learned potentials proposed, and r²SCAN+rVV10, optB88-vdW and RPBE are single points on those structures. optB88-vdW is close kin to rev-vdW-DF2, so their agreement shows little, and RPBE has no dispersion, so it binds large fragments too weakly. A star marks what is adsorbed. Each fragment is alone in its cell on a clean face, where a film that grows is crowded and rough. Energies are electronic, with no zero-point energy unless they say so. The slab is Mo30Si24, with its lowest 21 atoms held, in a cell of 1.01 nm² by 22.5 Å, with a dipole correction. Its k-mesh is 2×2 shifted for structures and 3×3 for energies, which are extrapolated from a Gaussian smearing of 0.2 eV. Each energy had a search for lower electronic states. rev-vdW-DF2's also tested for a magnet, and the other methods have spin only where it found one. Wavenumbers are with the slab held still, so by the reduced mass the stretch of a bond to one of its atoms is too low, by up to about half where that atom is much the lighter. Reactants and products are each at their lowest found, and apart, from runs that aren't among those timed here. Atoms count as bonded within 1.22 times the sum of their covalent radii plus 0.1 Å, and hollows of different stacking aren't told apart.", "search": "The learned potential PET-MAD began 18 scans and 40 guesses with the bonds half made, and refined the lowest, which it also tried at 24 other places. Another learned potential climbed from 32 copies of the lowest tops. DFT tried 3 of the lowest paths, and a lower one may exist. Moves between sites and conformers are taken to be faster than the step. One calculator jumped between all these structures, which is the likely cause of any warning on its trajectory's energy.", "known_errors": ["Against 15 barriers of small molecules on Ru, Rh, Ir and NiAl, derived from measurements (three are those of functionals that match molecular beams, one of them RPBE), the mean absolute error was 0.41 eV (46% of the mean size) in rev-vdW-DF2, 0.50 (55%) in r²SCAN+rVV10, 0.35 (39%) in optB88-vdW and 0.16 (18%) in RPBE. On average rev-vdW-DF2 put the 7 from the gas 0.56 eV (77%) too low, the 5 splittings on the surface 0.29 eV (31%) too low and the 3 recombinations 0.28 eV (22%) too high. In rev-vdW-DF2, 29 differences between them of over 0.2 eV (0.87 on average) were 58% off, and 86% had the right sign. So rev-vdW-DF2 missed our pass mark (0.2 eV and 25%, with differences under 50% off and 85% right in sign). RPBE met it. Trends between faces are barely tested. No measured case had a halogen, a precursor or a large ligand, or was on Mo or a silicide.", "In all 26 whole reactions that were checked against tabulated enthalpies (of metal halides, carbonyls and RuO₄), all four methods put the way from the gaseous precursor to the film too far uphill, by a mean 1.6 to 1.9 eV a molecule (47% to 57% of the mean size). Their spread doesn't show this error, and how it's shared among the steps is unknown.", "A random 162 steps were searched again on PET-MAD alone, about three times as hard and from another seed. In rev-vdW-DF2 its top was over 0.1 eV lower (about 14% of a typical barrier) in 24, and that much higher in 11. Only 10 of the lower ones were converged saddles that lead to the products, and those were at most 0.5 eV lower.", "As a test of the program alone, VASP made r²SCAN+rVV10 single points on the same structures for 1099 steps of smaller fragments without spin. Its barriers differed from our DFT code's by a mean 0.004 eV (0.6% of their mean size), and by at most 0.03."], "outcome": "The top is a saddle that was converged on DFT's forces, with a negative curvature along its mode. DFT relaxations from its two sides gave the structures before and after it. Those could stop at 0.05 eV/Å, so either may be a shelf and no true minimum.", "reaction_energy_eV": {"rev-vdW-DF2": 0.33, "r²SCAN+rVV10": 0.41, "optB88-vdW": 0.3, "RPBE": -0.04, "range": "0.45 eV, 167% of their mean size (0.11 eV without RPBE)", "signs": "differ, but only by RPBE's"}, "in_rev-vdW-DF2": {"apart": {"MoOI*": "Mo to 3 Mo and 3 Si; I to 2 Mo; O to 2 Mo", "MoO*": "Mo to 3 Mo and 3 Si", "I*": "I to 2 Mo"}, "along_the_path": {"before": {"eV_against_the_top_on_the_structures_mesh": -1.33, "parting_Mo1–I2_Å": 2.88, "bonded": "Mo to 3 Mo and 3 Si; I to 2 Mo"}, "top": {"eV_against_the_top_on_the_structures_mesh": 0.0, "parting_Mo1–I2_Å": 5.21, "bonded": "Mo to 3 Mo and 3 Si; I to 1 Si"}, "after": {"eV_against_the_top_on_the_structures_mesh": -1.32, "parting_Mo1–I2_Å": 5.41, "bonded": "Mo to 3 Mo and 3 Si; I to 2 Mo"}}, "at_the_top": {"bonds_to_the_slab_Å": {"Mo1–Si(s)": [2.44, 2.49, 2.49], "Mo1–Mo(s)": [3.08, 3.08, 3.1], "I2–Si(s)": [2.63]}, "own_bonds_Å": {"Mo1–O3": 1.7}, "bader_charge_e": -0.17, "bader_charges_e": {"Mo1": 0.97, "I2": -0.36, "O3": -0.78}, "work_function_eV": {"clean": 4.92, "with_it": 5.55}, "d_band_centre_of_the_bonded_atoms_when_clean_eV": -0.35, "largest_move_of_a_slab_atom_Å": 0.13, "wavenumbers_cm-1": "45i 39 74 100 101 164 187 242 941", "structure_Å": "Mo1 0.00 0.00 0.89; I2 2.57 -4.45 1.78; O3 -0.36 -0.40 2.50; Mo(s) 0.62 0.65 -2.05; Si(s) -1.09 -1.17 -0.95; Mo(s) -1.89 1.54 -1.02; Mo(s) 1.66 -1.76 -1.00; Si(s) 2.28 0.62 0.10; Si(s) 0.45 2.31 0.07; Si(s) 2.59 -4.43 -0.85"}}, "run_times": ["a search for a fragment's poses with the learned potential PET-MAD (57 atoms): 397 s on 16 vCPUs (Intel Xeon).", "a search for a step's saddles with the learned potential PET-MAD (57 atoms): 1,105 s on 16 vCPUs (AMD EPYC).", "rev-vdW-DF2 search for a saddle and its ends in our DFT code, with the learned potential PET-MAD choosing the steps, 2 runs (57 atoms): 625 to 4,071 s each on 16 vCPUs (Intel Xeon).", "rev-vdW-DF2 relaxation of a slab in our DFT code (54 atoms): 20 s on 16 vCPUs (AMD EPYC).", "rev-vdW-DF2 single point on a slab in our DFT code, with a search for lower electronic states, 3 runs (54 to 57 atoms): 14 to 188 s each on 16 vCPUs (AMD EPYC, Intel Xeon).", "r²SCAN+rVV10 single point on a slab in our DFT code, with a search for lower electronic states, 2 runs (54 to 57 atoms): 104 to 105 s each on 16 vCPUs (AMD EPYC, Intel Xeon).", "optB88-vdW single point on a slab in our DFT code, with a search for lower electronic states, 2 runs (54 to 57 atoms): 19 to 63 s each on 16 vCPUs (AMD EPYC, Intel Xeon).", "RPBE single point on a slab in our DFT code, with a search for lower electronic states, 2 runs (54 to 57 atoms): 16 to 26 s each on 16 vCPUs (AMD EPYC).", "searches for saddles and their ends with a learned potential, and not DFT (57 atoms): 24 s on one shared H100.", "rev-vdW-DF2 force constants of an adsorbate by finite differences in our DFT code (57 atoms): 289 s on 16 vCPUs (AMD EPYC)."]}